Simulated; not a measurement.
{"property": "core-level binding energies and their shifts (XPS)", "surface": "α-cristobalite SiO₂(101) with 4.9 single silanols per nm²", "species": "F (fluorine atom), adsorbed whole. It is bonded to 1 Si of the surface. Within the slab 1 Si–O bond opened.", "structure_from": "r²SCAN+rVV10 in our DFT code relaxed it, after a search with a learned potential. It's the lowest structure found in which the adsorbate stays whole, but the search also met a lower product of a reaction. In that functional it lies at -1.15 eV from the clean slab and the free adsorbate.", "series": ["Core levels after adsorption of single atoms on α-cristobalite SiO₂(101) with 4.9 single silanols per nm², changing the element", "Core levels after adsorption of the radicals CH3, NH2, OH and F on α-cristobalite SiO₂(101) with 4.9 single silanols per nm², changing the element", "Core levels after adsorption of F on hydroxylated crystalline oxides, changing the oxide", "Core levels after adsorption of F on hydroxylated SiO₂, changing its form and face", "Core levels after adsorption of F on the metals, nitrides and oxides that meet in selective deposition, changing the surface", "Core levels after adsorption of F on α-cristobalite SiO₂(101), changing how the surface is ended"], "slab": "The slab was cut from the bulk crystal, with two sheets of tetrahedra. Its lowest layers are held at the bulk's places, and their cut bonds are capped with H. Its top was annealed with the learned potential PET-MAD-S 1.6, and r²SCAN+rVV10 then chose among several forms. Here its cell has 64 O, 32 Si, 16 H and F in all, on 1.63 nm², which makes 0.61 of the added species per nm².", "definition": "A binding energy is the energy that takes one electron out of that atom's core shell, with the other electrons relaxed and the nuclei held, as in the main line of an X-ray photoelectron spectrum (XPS). It counts from the clean face's vacuum level, with the substrate's own lines held where they are on the clean face, as spectra are aligned in practice. A measured spectrum counts from the sample's Fermi level, and so lies several eV lower, so it's the distances between the lines here, the substrate's included, that compare with one. A shift is this line less the other, so that a positive one is a higher binding energy. Its initial-state part is the change in the depth of the shell's Kohn–Sham level without a hole, and its final-state part is the rest, which is negative where the hole is better screened. Satellites, multiplets and vibrations are left out.", "method": "Plane-wave PAW DFT in VASP 6.6.1, in r²SCAN, HSE06 and PBEsol, all on that one structure, with a cutoff of 450 eV, real-space projectors, Gaussian smearing of 0.05 eV, the Γ point, and the Coulomb kernel cut off across the vacuum. The PAW files are O, Si_GW, H and F. Each energy is the difference of two self-consistent total energies, with and without the hole (ΔSCF). The hole is spherical and has no spin, and the rest of the core is frozen. The runs are spin-polarised, with the total moment held at 1 μB. The electron leaves the slab. Our own classical correction turns the thin slab, with a hole in every cell, into a thick solid with one hole. It treats the hole as a charge in a layered dielectric (after Komsa and Pasquarello, Phys. Rev. Lett. 110, 095505, 2013), whose permittivity is the slab's own answer to a field in r²SCAN. With a hole the bands' fillings are held, with few or no empty bands, so VASP's warnings of too few bands and of their order are expected. The energy is minimised until a step gains under 3 meV, or for at most 21 steps (twice, if those still gain over 30), in PBEsol from the ground state's orbitals, and then in each other functional from the last one's. That aims at the state which grows out of the ground state, though where the hole pulls an empty level down, electrons can drift into it. Charges are Bader's, from critic2, and count the hole's own. They're only a rough guide to a shift, since a hole makes its atom's basin swell, and the border between two atoms of one element moves easily. So a species' gain of Bader electrons overstates what the hole draws from the slab, most of all where its atom is bonded to the surface. A bond here is a distance within about 0.4 Å of the sum of two covalent radii.", "scale": "The calculation gives only differences, so each functional is made to match one measured line of each element, which no shift depends on: F 1s at 694.31 eV in HF gas (as given by Beach, 1985); Si 2p3/2 at 107.1 eV in SiH4 gas (our estimate from the 107.3 eV that Ozaki et al., 2016 give for Si 2p, which we take for the doublet's centre); O 1s at 539.9 eV in H2O gas (as given by Ozaki et al., 2016).", "known_errors": "Our lab check was on OH, water and small molecules on oxides, half of them on TiO₂. r²SCAN missed 14 measured shifts between two lines of one element in one sample by 0.30 eV on average, or 11% of their mean size (HSE06 by 0.31 eV and PBEsol by 0.29 eV), and by 1.1 at most, and had the right sign in 14 of the 14 of 0.2 eV or more. It missed 4 distances between lines of unlike elements by 0.34 eV on average, or 0.16% (HSE06 by 0.26 eV and PBEsol by 0.53 eV), and by 0.5 at most. That met our own marks. It had no case like this one, with such a species on this sort of substrate, so these values' errors may be larger. On the molecules by which we chose the PAW files, r²SCAN's shifts differed on average from those of all-electron PySCF, whose whole core relaxes, by 0.03 eV for F (3%; 8 molecules; 0.01 eV in the final-state part alone), 0.18 eV for Si (7%; 6 molecules; 0.11 eV in the final-state part alone) and 0.03 eV for O (2%; 8 molecules; 0.05 eV in the final-state part alone). In tests on a few insulators and semiconductors, a line moved by 0.03 eV on average and 0.16 at most with the holes twice as far apart, at the same coverage (21 holes, in PBEsol); by 0.03 eV on average and 0.10 at most with a thicker slab (9 holes, in PBEsol); by 0.01 eV on average and 0.08 at most with a finer k-mesh (15 holes, in PBEsol); by 0.03 eV on average and 0.13 at most with a cutoff of 600 eV and exact projectors (9 holes, in r²SCAN). Between our thin slabs of one compound, the distance of the substrate's own lines from each other varies by up to about 0.4 eV (0.7 in SrTiO₃). No shift of a surface species from a free molecule was checked against measurements, and such a one also has the error of the face's vacuum level. The lines are for this coverage, and include the field of the species in the other cells. In three PBEsol tests outside metals, a quarter of the coverage moved a line by 0.14 to 0.37 eV, or 14 to 27% of the species' change to the vacuum level. A line also depends on its structure: bonds 0.02 Å shorter moved one molecule's Hf 4f by 0.22 eV.", "substrate": {"about": "Its own lines are of a hole on one atom near the clean slab's middle, which is only 4 Å under its outermost atoms, moved by their initial-state shifts to the mean of that element's atoms there.", "binding_energy_eV": {"Si 2p3/2": {"r²SCAN": 108.64, "HSE06": 108.69, "PBEsol": 108.4}, "O 1s": {"r²SCAN": 537.97, "HSE06": 537.95, "PBEsol": 537.94}}, "electronic_permittivity_in_the_slab's_middle_in_r²SCAN": 2.3, "change_of_the_vacuum_level_from_the_clean_face's_in_r²SCAN_eV": -0.07}, "lines": [{"line": "F 1s", "atom": "F1", "which_is": "F, bonded to Si of the surface", "atoms_like_it_with_itself": 1, "bond_lengths_ang": {"surface Si": [1.58]}, "height_over_the_clean_face's_outermost_heavy_atom_ang": 0.6, "binding_energy_eV": {"r²SCAN": 692.33, "HSE06": 692.26, "PBEsol": 692.3}, "shifts": [{"from": "free HF's F bonded to H", "eV": {"r²SCAN": -1.98, "HSE06": -2.05, "PBEsol": -2.01}, "initial-state_part_in_r²SCAN_eV": 0.2, "final-state_part_in_r²SCAN_eV": -2.18}], "in_r²SCAN": {"bader_charge_without_and_with_the_hole_e": [-0.84, 0.0], "species'_gain_of_bader_electrons_with_the_hole": 0.16, "correction_for_the_hole's_images_already_included_eV": 2.05}}, {"line": "Si 2p3/2", "atom": "Si2", "which_is": "surface Si bonded to 3 O, and to F of the species", "atoms_like_it_with_itself": 1, "bond_lengths_ang": {"O": [1.6, 1.6, 1.64], "species F": [1.58]}, "height_over_the_clean_face's_outermost_heavy_atom_ang": -0.8, "binding_energy_eV": {"r²SCAN": 109.13, "HSE06": 109.17, "PBEsol": 108.87}, "shifts": [{"from": "the substrate's own line", "eV": {"r²SCAN": 0.48, "HSE06": 0.48, "PBEsol": 0.47}, "initial-state_part_in_r²SCAN_eV": 0.29, "final-state_part_in_r²SCAN_eV": 0.19}], "in_r²SCAN": {"bader_charge_without_and_with_the_hole_e": [3.25, 3.54], "correction_for_the_hole's_images_already_included_eV": 1.94}}, {"line": "O 1s", "atom": "O3", "which_is": "surface O bonded to Si", "atoms_like_it_with_itself": 1, "bond_lengths_ang": {"Si": [1.64]}, "height_over_the_clean_face's_outermost_heavy_atom_ang": -2.8, "doubt": "The atom has a moment, so its measured line is split by the hole's spin, and this is only about the mean of those parts.", "binding_energy_eV": {"r²SCAN": null, "HSE06": null, "PBEsol": null}}], "agreement_of_the_functionals": {"shifts_whose_sign_they_agree_on": 2, "shifts_whose_sign_they_disagree_on": 0, "their_mean_span": "0.04 eV, or 3% of the shifts' mean size"}, "clean_face's_top_atoms'_binding_energies_in_r²SCAN_eV": ["O bonded to H and Si, 0.3 Å deep: 538.52", "Si bonded to 4 O, 1.4 Å deep: 108.74", "O bonded to 2 Si, 1.3 Å deep: 538.13", "Si bonded to 4 O, 1.8 Å deep: 108.64", "O bonded to 2 Si, 1.9 Å deep: 538.04", "Si bonded to 4 O, 2.3 Å deep: 108.73", "O bonded to 2 Si, 2.9 Å deep: 537.98", "Si bonded to 4 O, 2.9 Å deep: 108.63"], "structure": {"about": "In Å, with z along the outward normal. The atoms with lines are numbered, and the rest of the species and the slab's nearest atoms follow.", "cell_ang": [[12.857, 0.0, 0.0], [-2.052, 12.692, 0.0], [0.0, 0.0, 19.0]], "atoms": ["F1 0.00 0.00 0.00", "Si2 0.29 -0.68 -1.40", "O3 0.64 -2.35 -3.43", "O -0.96 -0.28 -2.32", "O 1.71 -0.12 -1.88", "Si 1.65 -3.64 -3.50", "O 0.24 -2.30 -1.13", "H 1.03 -2.74 -0.80", "O 2.37 -3.46 -4.93", "O 2.78 -3.58 -2.34", "O 0.87 -5.05 -3.44", "Si 2.78 0.53 -2.90", "Si -2.06 -0.44 -3.49", "H -3.13 0.41 -0.35", "O 2.30 0.22 -4.42", "O -0.51 -2.25 -6.48", "O -1.37 -0.27 -4.93", "O -2.84 -1.86 -3.44", "H -2.42 -2.69 -0.37"]}, "run_times": ["the ground state of a slab in VASP, in PBEsol and then r²SCAN and then HSE06, with its answer to a field (113 atoms): 1,817 s on 16 vCPUs (AMD EPYC).", "a core hole of a slab in VASP, in PBEsol and then r²SCAN and then HSE06, 3 runs (113 atoms): 882 to 1,305 s each on 16 vCPUs (AMD EPYC, Intel Xeon).", "a core hole of a slab in VASP, in r²SCAN and then HSE06 (113 atoms): 1,210 s on 16 vCPUs (AMD EPYC)."]}